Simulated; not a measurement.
{"formula": "Tl4Ho3PuS8", "space_group": "R-3m", "property": "band gap", "method": {"name": "HSE06, without phonons or spin–orbit coupling", "program": "our DFT code", "known_error": "We have no test on such magnets, and in our tests on four magnetic dioxides of actinides HSE06 missed the measured gap by 0.3 eV on average."}, "notes": ["Real 4f levels can lie within the gap, and absorb light below it.", "Spin–orbit coupling, which is left out, splits a partly filled f shell, and may change this gap markedly.", "The remaining notes are on the crystal's structure and ground state.", "Ho is calculated as trivalent, with its 4f electrons held in the core, so their moment and levels are left out. Its PAW file is pslibrary's, regenerated with an added f projector that was set by agreement with VASP.", "A partly filled 5f shell has several states in r²SCAN, and a calculation can end in one that is up to 0.1 eV per atom above the lowest, with another gap and another ranking of the magnetic orders.", "r²SCAN puts the filled 5f levels of plutonium too high and the empty ones too low, so the real gap may be much wider than r²SCAN's.", "The ground state's values with spin–orbit coupling are our DFT code's without it, plus the changes that VASP finds in r²SCAN, since our DFT code can't add it with our PAW files that hold 4f electrons in the core.", "r²SCAN+rVV10 can choose the wrong magnetic order, or give one to a crystal that really has none."], "caution": "The crystal's structure or ground state is in some doubt; see the notes after the results.", "values": {"band_gap_eV": 2.05, "gap_type": null, "least_direct_gap_eV": null, "band_gap_with_spin_orbit_eV": null}, "structure": {"cell": {"a": 7.997, "c": 22.315}, "sites": [["Tl", "3a", 0, 0, 0], ["Tl", "9e", 0.5, 0, 0], ["Ho", "9d", 0.5, 0, 0.5], ["Pu", "3b", 0, 0, 0.5], ["S", "6c", 0, 0, 0.2328], ["S", "18h", 0.1636, 0.8364, 0.1]], "relaxed_in": "r²SCAN+rVV10", "starting_structure": "a calculated one from the Alexandria database"}, "ground_state": {"method": "r²SCAN+rVV10", "program": "our DFT code", "energy_above_hull_meV_per_atom": 2, "band_gap_eV": 0.94, "band_gap_with_spin_orbit_eV": 0.81, "magnetic_order_without_4f_moments": "antiferromagnetic"}, "notes_on_the_results": {"notes": ["Whether the gap is direct is left open, since the calculated cell, of 32 atoms, is nearly 8 copies of a smaller one, whose bands it folds together.", "HSE06 with spin–orbit coupling isn't set up here for magnets. The change that the coupling makes in VASP's r²SCAN would leave a gap of 1.93 eV, but what it does to this partly filled shell there needn't hold in HSE06.", "The remaining notes are on the crystal's structure and ground state.", "The ground state's moments on plutonium are the spins alone, without the orbital moments that spin–orbit coupling brings. The real moments on plutonium, and their order, may be quite different, or they may vanish.", "The ground state's band edges weren't searched for again with spin–orbit coupling, so its gap with that may be too wide."]}, "run_times": {"this_property": ["Our DFT code, HSE06 single point with band energies, 2 runs (32 atoms, 15 k-points, bands at 6 k-points, spin-polarised): 26 to 32 min each on 32 vCPUs (Intel Xeon).", "Our DFT code, PBEsol+U single point, 2 runs (32 atoms, 4 k-points, spin-polarised): 37 to 62 s each on 4 vCPUs (Intel Xeon).", "Our DFT code, PBEsol+U search for the lowest filling of the orbitals (32 atoms, 4 k-points, spin-polarised, light settings): 3.7 min on 4 vCPUs (Intel Xeon).", "Together these used 31 vCPU-hours."]}}